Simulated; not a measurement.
{"formula": "Hg3SiS2F6", "space_group": "P-3m1", "property": "relaxed structure and formation energy", "method": {"name": "r²SCAN+rVV10", "program": "dft", "known_error": "On layered crystals in our tests, it missed measured formation enthalpies by 0.08 eV per atom and volumes by 1.9% on average; but in 131 F-rich crystals, r²SCAN+rVV10, mostly without a U, made every volume smaller than the measured one, by 6% on average. Its competing phases and elements may have used one too. Put on one zero, their energies agreed within 0.13 meV per atom in nine of ten, but about one magnetic run in fifty ended in another state."}, "notes": ["A learned potential took the relaxation's first steps, and DFT finished it. No distortion of lower symmetry was looked for, except any that an order of spins or orbitals brings, so the crystal may be unstable against one.", "The values with spin–orbit coupling rest on a further run, with no atom moved. All the others leave it out.", "The hull is built from a list of measured and predicted phases of these elements, in the same method. Most of those were relaxed by a learned potential and then loosely by DFT, which in a few left the potential's cell as it was.", "The gap of a halide in r²SCAN+rVV10 is typically 25 to 35% too narrow, by our tests."], "caution": "Some of these results are doubtful; see the notes after them.", "values": {"formation_energy_eV_per_atom": -1.99, "energy_above_hull_meV_per_atom": 53, "cohesive_energy_eV_per_atom": 3.53, "band_gap_eV": 3.4, "gap_is_direct": false, "least_direct_gap_eV": 3.66, "density_g_per_cm3": 6.59, "volume_Å3_per_atom": 16.96, "magnetic_order": "none", "formation_energy_with_spin_orbit_eV_per_atom": -1.989, "band_gap_with_spin_orbit_eV": 3.38, "least_direct_gap_with_spin_orbit_eV": 3.67, "dimensions_of_bonding": 2, "is_polar": false, "nearest_neighbours_Å": {"Si–F": 1.7, "Hg–S": 2.36}, "neighbours": {"Hg": "2 S at 2.36 Å (180° apart)", "Si": "6 F at 1.70 Å [SiF₆ octahedron]", "S": "3 Hg at 2.36 Å", "F": "1 Si at 1.70 Å"}, "shortest_distances_of_other_pairs_Å": {"Hg–Hg": 3.65}, "lowest_mixture_of_other_formulas": [{"formula": "Hg3S2F2", "space_group": "I2_13", "share_of_atoms": 0.583, "formation_energy_eV_per_atom": -0.923, "structure_is_from": "the Materials Project"}, {"formula": "SiF4", "space_group": "I-43m", "share_of_atoms": 0.417, "formation_energy_eV_per_atom": -3.401, "structure_is_from": "the Materials Project"}], "energy_above_that_mixture_meV_per_atom": -34}, "measured": ["Measured on Hg3S2SiF6 (α, orthorhombic): density 6.57 g/cm³ (experimental density).", "Measured on Hg3S2SiF6 (β, hexagonal): density 6.82 g/cm³ (calculated from lattice parameters, X-ray).", "Measured on Hg3SiS2F6 (α, orthorhombic): density 6.57 g/cm³ (direct experimental density)."], "structure": {"cell": {"a": 7.291, "c": 4.421}, "sites": [["Hg", "3e", 0.5, 0, 0], ["Si", "1b", 0, 0, 0.5], ["S", "2d", "1/3", "2/3", 0.241], ["F", "6i", 0.1104, 0.8896, 0.282]], "relaxed_in": "r²SCAN+rVV10", "before_relaxation": {"source": "a calculated one from the Materials Project", "space_group": "P-3m1", "cell": {"a": 7.405, "c": 4.91}, "sites": [["Hg", "3e", 0.5, 0, 0], ["Si", "1b", 0, 0, 0.5], ["S", "2d", "1/3", "2/3", 0.2139], ["F", "6i", 0.1102, 0.8898, 0.2988]]}}, "notes_on_the_results": {"notes": ["In a separate calculation of its elastic constants at 0 K, a strain lowered the structure's energy, so it came out mechanically unstable. These values are for it undistorted.", "The strongest bonds, judged by their lengths, form layers and separate SiF₆ groups, and the shortest contact between those is S–F at 2.82 Å.", "The formation energy is relative to solid Hg, diamond Si, orthorhombic S₈ and F₂ molecules.", "The crystal lies 53 meV per atom above another structure of this formula, one from Alexandria in space group C2/m. That structure has a formation energy of −2.043 eV per atom and 16.1 Å³ per atom, and is listed with 12 atoms in its primitive cell. On its own mesh of k-points, that structure's gap is 3.3 eV in r²SCAN+rVV10.", "No moments survive from a start with parallel spins.", "The band gap is indirect, from L to Γ. The least direct gap lies at Γ."]}, "run_times": {"relaxation_and_ground_state": ["r²SCAN+rVV10 single point, 2 runs (12 atoms, 36 k-points): 6 s and 11 s (spin-polarised) on 4 vCPUs (AMD EPYC).", "r²SCAN+rVV10 relaxation (12 atoms, 36 k-points, 7 steps): 15 s on 4 vCPUs (AMD EPYC).", "r²SCAN+rVV10 relaxation (12 atoms, 243 k-points, 2 steps): 6 s on 16 vCPUs (AMD EPYC).", "r²SCAN+rVV10 single point with band energies, 2 runs (12 atoms, 60 k-points): 8 s (bands at 14 k-points) and 13 s (bands at 45 k-points) on 4 vCPUs (AMD EPYC).", "r²SCAN+rVV10+SOC single point with band energies (12 atoms, 36 k-points, bands at 11 k-points): 8 s on 16 vCPUs (AMD EPYC).", "Together these used 7.3 vCPU-minutes."]}}